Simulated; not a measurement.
{"formula": "TlNdS2", "space_group": "R-3m", "property": "point defect", "of": {"defect": "interstitial Nd"}, "method": {"name": "HSE06 supercell at one k-point, with the atoms held where r²SCAN+rVV10 left them after a search in PBEsol, and corrected for its size, with the 4f electrons of Nd held in the core, as many as Nd³⁺ has", "program": "VASP 6.6.1, with our DFT code for the band gap and the permittivities, and pydefect 0.10.1 for the correction", "known_error": "This sort of defect wasn't checked systematically, but donors' levels deeper than 0.1 eV were 0.3 eV from measured ones on average, and anion vacancies' 0.5 eV; any level at which the 4f shell of Nd gains or loses an electron is missing, and so is any charge that needs one."}, "notes": ["Charges from +3 to −3 were calculated, in a supercell of 48 atoms whose images lie 11.4 Å apart. There, at one mean-value k-point, away from Γ, VASP relaxed 21 defect structures with PBEsol, and then, with r²SCAN+rVV10, the best at each charge that the defect held. A relaxation stops, often at its first step in the second functional, once it is predicted to gain under 4 meV more in the first or 8 meV in the second, and that gain is counted. One that runs out of steps may have up to 50 meV left. The size correction (after Kumagai and Oba) uses a static permittivity of 20 to 27 by axis.", "Each charge's spin was chosen at a k-point that splits degenerate levels, and in PBEsol unless another came close there, so a higher one may be the true one. Only its likeliest places were calculated, so a lower one may have been missed. Only the nearest neighbours are listed, so longer bonds may be left out.", "The remaining notes are on the crystal's structure and ground state.", "Nd is calculated as trivalent, with its 4f electrons held in the core, so their moment and levels are left out. Its PAW file is pslibrary's, regenerated with an added f projector that was set by agreement with VASP.", "The gap in r²SCAN+rVV10 is typically 20 to 30% too narrow, by our tests.", "The ground state's values with spin–orbit coupling are our DFT code's without it, plus the changes that VASP finds in r²SCAN, since our DFT code can't add it with our PAW files that hold 4f electrons in the core."], "caution": "Some of these results are doubtful; see the notes after them.", "structure": {"cell": {"a": 4.145, "c": 22.288}, "sites": [["Tl", "3a", 0, 0, 0], ["Nd", "3b", 0, 0, 0.5], ["S", "6c", 0, 0, 0.2358]], "relaxed_in": "r²SCAN+rVV10", "starting_structure": "a calculated one from the Materials Project"}, "values": {"host_band_gap_eV": 2.16, "stable_charges": null, "transition_levels": [{"charges": "+3/+2", "above_valence_band_eV": 1.14, "below_conduction_band_eV": 1.02}, {"charges": "+2/+1", "above_valence_band_eV": 1.28, "below_conduction_band_eV": 0.88}, {"charges": "+1/0", "above_valence_band_eV": 1.5, "below_conduction_band_eV": 0.66}, {"charges": "0/-1", "above_valence_band_eV": null, "below_conduction_band_eV": null}, {"charges": "-1/-2", "above_valence_band_eV": null, "below_conduction_band_eV": null}]}, "ground_state": {"method": "r²SCAN+rVV10", "program": "our DFT code", "energy_above_hull_meV_per_atom": 0, "magnetic_order_without_4f_moments": "none"}, "notes_on_the_results": {"notes": ["VASP then ran HSE06 on six of the defect's structures and on the perfect cell, with the atoms held. Those are the states that were stable in r²SCAN or might become so, and the hybrid hasn't tested any other charge. The valence-band top is the perfect cell's highest level, moved by r²SCAN's step from its k-point to the true top, and the gap of 2.2 eV is HSE06's by our DFT code. These values leave out spin–orbit coupling, which hardly changes the ground state's gap. The 4f electrons of Nd are held in the core, so any band edge, level or trapping that they would bring is left out.", "The study in r²SCAN has these doubts. The closed shell at a charge of −1 came out unstable beside a stable open one, from whose structure it wasn't started. So a lower form or spin of it may have been missed, and its energy and levels aren't settled. The hybrid ran only on its structures, so a level beside a charge of −1 isn't settled here either.", "A carrier is widely spread in the hybrid. In so small a cell its exchange with itself and the size correction then make its level too deep, so that isn't settled.", "As the Fermi level rises through the gap, the defect's charge seems to go from +3 to +2, then +1, then 0, then −1, then −2. (+3/+2) lies 1.14 eV above the valence-band top and 1.02 eV below the conduction-band bottom. (+2/+1) lies 1.28 eV above the valence-band top and 0.88 eV below the conduction-band bottom. (+1/0) lies 1.50 eV above the valence-band top and 0.66 eV below the conduction-band bottom. (0/−1) isn't settled, and came out 1.74 eV above the valence-band top and 0.42 eV below the conduction-band bottom. (−1/−2) isn't settled, and came out 1.90 eV above the valence-band top and 0.26 eV below the conduction-band bottom.", "Counting from the valence-band top, the study from r²SCAN+rVV10's energies, in the same gap, has (+3/+2) at 1.06 eV; (+2/+1) at 1.23 eV; (+1/0) at 1.49 eV; (0/−2) at 2.01 eV. Not all of that study's levels are settled.", "At a charge of +3, it has 4 S at 2.75 Å and 3 Tl at 3.19 Å, and 3 Tl atoms have moved 0.7 Å away from it. At a charge of +2, with one unpaired electron and 38% of the atoms' spin on two Nd, it has 4 S at 2.74 to 2.81 Å and 3 Tl at 3.21 Å, and 3 Tl atoms have moved 0.7 to 0.8 Å away from it. At a charge of +1, it has 4 S at 2.69 to 2.86 Å and 3 Tl at 3.23 Å, and 3 Tl atoms have moved 0.7 to 0.9 Å away from it. At a charge of 0, with one unpaired electron and 67% of the atoms' spin on four Tl and one Nd, it has 4 S at 2.71 to 2.89 Å and 3 Tl at 3.23 to 3.28 Å, and 3 Tl atoms have moved 0.7 to 0.9 Å away from it. At a charge of −1, it has 4 S at 2.72 to 2.92 Å and 2 Tl at 3.25 to 3.31 Å, and 2 Tl atoms have moved 0.9 to 1.0 Å away from it.", "At a charge of −2 a carrier has a wide orbital, which in so small a cell gains up to 0.10 eV too much by exchange with itself, so it may be bound that much less.", "That near the conduction-band bottom, and at so high a charge, (−1/−2) may not lie in the gap at all, given the error of the correction for the cell's size.", "In r²SCAN another spin lay about as low at a charge of +1. The hybrid wasn't run with that spin, so such a charge may be more stable than it seems here.", "The charges +2 and +1 are stable by 0.11 eV at most, which is within this method's error, so they may not all be stable."]}, "run_times": {"this_property": ["Our DFT code, r²SCAN single point, 2 runs (4 atoms): 5 s (100 k-points) and 6 s (392 k-points) on 4 vCPUs (AMD EPYC).", "Our DFT code, r²SCAN single point with band energies, 3 runs (4 atoms): from 6 s (100 k-points, bands at 42 k-points) to 8 s (100 k-points, bands at 68 k-points) on 4 vCPUs (AMD EPYC), summing to 20 s.", "Our DFT code, HSE06 single point with band energies, 2 runs (4 atoms, 100 k-points): 2.1 min (bands at 1 k-point) and 2.5 min (bands at 3 k-points) on 16 vCPUs (AMD EPYC).", "Our DFT code, r²SCAN DFPT Γ-point phonons, permittivity and Born charges with their ground state (4 atoms, 196 k-points, 256-point k-mesh for the field's response in a reduced basis, 1,920-point k-mesh for the sum of the electric susceptibility): 4.1 min on 4 vCPUs (AMD EPYC).", "pydefect, finite-size charge corrections, 31 runs: 2 s each on 4 vCPUs, summing to 62 s.", "Its runs, timed or not, include those on the perfect crystal, and the semilocal search for the defect's structures."]}}